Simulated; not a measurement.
{"formula": "Ag5Zn2Ga12", "space_group": "C2/m", "property": "orbital make-up of the electronic states", "method": {"name": "r²SCAN, with Löwdin's projections of the states", "program": "our DFT code", "known_error": "In our tests on 61 crystals, our DFT code and VASP agreed within 0.05 eV on a centre and 1 point on a share nine times in ten, but another choice of orbitals often changes a share by 10 to 60% of itself, and typically moves a centre by 0.1 eV, or by 0.3 for an early metal's d and 0.7 for a metal's p."}, "notes": ["Our DFT code projects the states on free atoms' orbitals, made orthogonal by Löwdin's method, and our own script averages over energy, so counts and shares are approximate.", "A shell's centre is the mean energy of the middle 80% of its filled states, over all its element's atoms, and its marks are the means around their 10% and 90% points. Its count includes its share of the bonds, so a formally empty shell has one too.", "In our tests against measurement (in arXiv:1505.05245 and arXiv:2007.11150), r²SCAN put the d states of Zn and Cd 1.6 to 3.2 eV too high.", "Energies are from the Fermi level, and states are counted down to −12 eV, or −17 for Zn 3d, Ga 4s and Ga 4p. A shell may have gaps between its marks, so its centre is a mean and needn't be a level. Weight in a distant band can pull a mark far out, and the centre too.", "Densities of states are of both spins, and are converged to about 5%, except beside narrow peaks and in dips. Those at the Fermi level are averaged over about 0.1 eV, so beside a steep edge they take in its tail.", "The rest of the states lies in shells that aren't named, such as most elements' outer s, or in no orbital, as between the atoms. Most metals' empty p shells aren't projected on, so their neighbours' counts and shares take in part of that weight."], "values": {"filled_shells": {"Ag 4d": {"electrons_per_atom": 9.7, "centre_eV": -5.63, "lower_mark_eV": -6.7, "upper_mark_eV": -4.4}, "Zn 3d": {"electrons_per_atom": 10.0, "centre_eV": -7.56, "lower_mark_eV": -7.9, "upper_mark_eV": -7.0}, "Ga 4s": {"electrons_per_atom": 1.3, "centre_eV": -6.0, "lower_mark_eV": -9.7, "upper_mark_eV": -1.4}, "Ga 4p": {"electrons_per_atom": 2.1, "centre_eV": -3.79, "lower_mark_eV": -8.4, "upper_mark_eV": -0.6}}, "states_at_the_fermi_level_per_eV_per_atom": 0.28, "mean_states_per_eV_per_atom_in_ranges_from_the_fermi_level": {"−1.5 to 0 eV": 0.34, "−0.3 to 0 eV": 0.31, "0 to 0.3 eV": 0.31, "0 to 1.5 eV": 0.33}, "shares_at_the_fermi_level_percent": {"Ga 4p": 64, "Ga 4s": 18, "Ag 4d": 5, "the rest": 13}, "states_at_the_fermi_level_per_eV_per_atom_of_its_element": {"Ag 4d": 0.053, "Zn 3d": 0.008, "Ga 4s": 0.078, "Ga 4p": 0.28}}, "structure": {"cell": {"a": 15.155, "b": 5.484, "c": 8.644, "beta": 100.96}, "sites": [["Ag", "2a", 0, 0, 0], ["Ag", "4i", 0.2991, 0, 0.109], ["Ag", "4i", 0.3731, 0, 0.6191], ["Zn", "4h", 0, 0.2562, 0.5], ["Ga", "4i", 0.0774, 0, 0.7425], ["Ga", "4i", 0.4788, 0, 0.1589], ["Ga", "8j", 0.1465, 0.2489, 0.1201], ["Ga", "8j", 0.2071, 0.2416, 0.6266]], "relaxed_in": "r²SCAN", "starting_structure": "a calculated one from the Alexandria database"}, "ground_state": {"method": "r²SCAN", "program": "our DFT code", "energy_above_hull_meV_per_atom": 133, "magnetic_order": "none"}, "notes_on_the_results": {"notes": ["Within 1.5 eV of the Fermi level the density of states, per eV and atom and averaged over about 0.1 eV, is highest (0.38) at +1.10 eV. Within 1.5 eV of the Fermi level it is lowest (0.28) at the Fermi level."]}, "run_times": {"this_property": ["Our DFT code, r²SCAN single point with density of states (19 atoms, 245 k-points, 1,352-point k-mesh for the density of states): 5.0 min on 16 vCPUs (Intel Xeon)."]}}